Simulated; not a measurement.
{"material": "amorphous Si₇₅C₂₅ at 2.384 g/cm³", "family": "covalent amorphous films", "design": {"base": "Si", "second": "C", "second_percent": 25, "third": null, "third_percent": 0, "fourth": null, "fourth_percent": 0, "packing": 98}, "nominal_atomic_percent": {"C": 25.0, "Si": 75.0}, "method": "One cell of this glass, which learned potentials quenched from the melt and DFT then relaxed. One cell's values scatter about the glass's. Springs hindered gas molecules from forming while it was hot, and where there is Si they also hinder any O from bonding to C or H. The density is an input. So fast a quench leaves far more dangling bonds than a real film has, and the composition may really crystallise or unmix. VASP then calculated the cells in r²SCAN+rVV10 at one k-point, without spin. A cell counts as relaxed if no force is over 0.15 eV/Å. A learned potential proposes how the ions follow a strain or a field, and directions in which it slides are pinned. That can leave one cell's modulus a fifth too high. The moduli are Voigt's averages, an upper bound. Neighbours are counted within 0.4 Å of the sum of their covalent radii but not across four-membered rings, and their means are over the atoms other than hydrogen. The mean bond length averages each kind of bond's median, and leaves out bonds to hydrogen. The formation energy is from the elements' crystals and molecules, whose runs had their own cutoff and k-meshes, with no correction. The electrons' responses are plain r²SCAN's. The spectrum is of independent electrons on a finer mesh, with the empty bands raised by HSE06's shift. The index is at 633 nm, from ε∞ in a finite field, with that spectrum's dispersion. A defect's absorption can pull a cell's index below √ε∞.", "check_against_measurements": {"summary": "Against measurements on deposited films, at their measured densities, this method's mean error, and its root-mean-square error in a change, were: Young's modulus 15% high and 31% (9 cases, and 4 with no value); index 31% high and 76% (10 cases, and 7 with no value); dielectric constant κ 4% low and 23% (13 cases, and 1 with no value). Over amorphous materials of all sorts, they were 1% high and 2% for 50 bond lengths, and 1% high and 13% for 53 coordination numbers. The index did no better than predicting no change. No formation energy or thermal conductivity was compared.", "properties": {"Young's modulus": {"bar": "missed, with an error in a change of 31%, against a bar of 22% and 143% for predicting no change", "least_change_taken_as_resolved": "37%"}, "dielectric constant κ": {"bar": "missed, with an error in a change of 23%, against a bar of 15% and 40% for predicting no change", "least_change_taken_as_resolved": "27%"}, "mean bond length": {"bar": "missed, with an error in a change of 2.7% among films, against a bar of 2% and 22% for predicting no change", "least_change_taken_as_resolved": "4%"}, "mean coordination number": {"bar": "missed, with an error in a change of 13% (15% among films), against a bar of 10% and 69% for predicting no change", "least_change_taken_as_resolved": "17%"}}, "failed": {"refractive index": "an error in a change of 76%, against a bar of 3.5% and 18% for predicting no change"}}, "atoms_in_the_cell": {"C": 25, "Si": 75}, "density_g_per_cm3": 2.384, "youngs_modulus_gpa": 144.144, "mean_coordination": 3.88, "mean_bond_length_angstrom": 2.155, "formation_energy_ev_per_atom": 0.261, "pressure_gpa": -5.043, "bulk_modulus_gpa": 77.621, "shear_modulus_gpa": 60.539, "failures": [], "structure_from_the_learned_potential": {"cubic_cell_side_angstrom": 11.879, "positions_angstrom": {"C": [[8.613, 4.648, 0.157], [2.935, 1.177, 0.737], [2.781, 7.45, 7.564], [0.375, 8.784, 1.072], [8.595, 1.866, 6.445], [6.732, 4.751, 10.101], [6.552, 7.217, 0.217], [7.058, 7.493, 9.128], [2.1, 10.455, 11.15], [3.468, 10.702, 5.164], [4.514, 7.814, 4.814], [4.875, 9.207, 10.41], [5.127, 4.604, 0.999], [6.109, 2.108, 11.818], [4.145, 3.117, 10.262], [3.355, 8.163, 0.83], [7.224, 10.59, 9.107], [1.182, 7.356, 10.324], [4.229, 6.25, 10.306], [5.28, 9.152, 7.282], [4.741, 11.874, 10.3], [5.487, 11.812, 7.067], [2.712, 10.562, 8.217], [5.25, 5.829, 7.305], [6.79, 1.962, 8.857]], "Si": [[7.351, 5.322, 4.283], [1.974, 6.279, 6.223], [8.376, 10.092, 10.413], [3.735, 1.734, 2.368], [11.183, 1.248, 3.882], [10.676, 4.917, 9.132], [2.741, 3.611, 9.111], [5.337, 1.46, 6.016], [2.491, 11.233, 0.961], [11.432, 6.264, 5.864], [1.242, 11.807, 8.219], [9.639, 6.224, 0.363], [5.485, 10.58, 11.618], [3.264, 2.689, 5.904], [8.189, 7.297, 7.583], [8.507, 1.939, 9.681], [9.767, 9.53, 4.28], [0.534, 3.315, 3.66], [8.653, 9.559, 2.093], [1.643, 2.181, 7.587], [6.449, 10.278, 6.233], [6.73, 5.314, 0.075], [0.062, 8.391, 9.094], [1.191, 1.845, 0.151], [2.611, 6.954, 2.1], [9.219, 2.351, 4.826], [1.756, 9.062, 7.547], [4.563, 7.549, 6.724], [1.755, 8.667, 11.702], [1.8, 9.742, 5.197], [7.691, 11.051, 0.534], [3.641, 4.727, 7.105], [4.076, 10.627, 6.974], [0.029, 5.863, 10.998], [10.753, 10.252, 10.102], [4.16, 9.748, 1.718], [10.619, 9.661, 0.622], [8.747, 9.611, 6.52], [5.805, 6.05, 9.15], [3.515, 10.495, 9.937], [10.48, 6.886, 7.925], [0.756, 11.7, 10.545], [0.437, 10.55, 1.911], [2.659, 7.626, 4.38], [6.119, 9.128, 8.965], [6.127, 0.178, 8.851], [7.075, 7.722, 1.997], [10.969, 4.009, 5.372], [5.702, 2.874, 1.592], [7.925, 7.75, 10.845], [11.317, 2.37, 1.778], [8.601, 4.265, 10.173], [8.936, 6.421, 2.81], [5.987, 3.054, 10.122], [4.833, 9.64, 4.295], [0.271, 7.172, 1.94], [11.396, 3.164, 7.558], [4.722, 7.69, 11.457], [11.755, 10.807, 4.149], [1.591, 4.11, 11.213], [4.138, 5.285, 2.487], [10.649, 11.088, 7.793], [3.903, 4.632, 11.384], [9.046, 3.145, 1.243], [4.326, 1.496, 11.268], [7.115, 2.675, 7.093], [7.865, 1.428, 0.043], [6.988, 5.218, 6.648], [3.89, 0.534, 4.431], [5.57, 6.739, 3.648], [10.784, 7.415, 3.876], [7.653, 3.236, 3.157], [2.68, 6.667, 9.308], [9.788, 1.425, 7.757], [2.896, 3.497, 3.652]]}}, "structure_relaxed_by_dft": {"cubic_cell_side_angstrom": 11.879, "positions_angstrom": {"C": [[8.6, 4.609, 0.153], [2.918, 1.179, 0.733], [2.777, 7.434, 7.573], [0.363, 8.807, 1.123], [8.583, 1.89, 6.432], [6.726, 4.743, 10.092], [6.559, 7.211, 0.228], [7.063, 7.485, 9.131], [2.086, 10.448, 11.156], [3.433, 10.715, 5.163], [4.525, 7.809, 4.811], [4.882, 9.196, 10.409], [5.13, 4.577, 1.006], [6.107, 2.102, 11.78], [4.12, 3.114, 10.247], [3.363, 8.156, 0.834], [7.251, 10.57, 9.062], [1.164, 7.344, 10.337], [4.24, 6.244, 10.315], [5.272, 9.145, 7.279], [4.742, 11.86, 10.288], [5.505, 11.807, 7.056], [2.71, 10.565, 8.221], [5.254, 5.819, 7.28], [6.759, 1.957, 8.833]], "Si": [[7.44, 5.284, 4.227], [1.967, 6.278, 6.213], [8.415, 10.063, 10.391], [3.73, 1.74, 2.373], [11.208, 1.254, 3.886], [10.656, 4.903, 9.123], [2.721, 3.649, 9.097], [5.407, 1.436, 5.969], [2.472, 11.228, 0.971], [11.432, 6.27, 5.9], [1.244, 11.831, 8.199], [9.636, 6.184, 0.32], [5.498, 10.575, 11.605], [3.277, 2.668, 5.886], [8.193, 7.327, 7.581], [8.497, 1.932, 9.653], [9.718, 9.591, 4.337], [0.519, 3.342, 3.652], [8.642, 9.616, 2.148], [1.643, 2.199, 7.581], [6.442, 10.272, 6.23], [6.733, 5.3, 0.077], [0.046, 8.405, 9.105], [1.178, 1.839, 0.118], [2.666, 6.912, 2.085], [9.224, 2.358, 4.804], [1.75, 9.057, 7.556], [4.561, 7.547, 6.726], [1.731, 8.662, 11.722], [1.773, 9.739, 5.184], [7.714, 11.023, 0.505], [3.647, 4.717, 7.071], [4.077, 10.634, 6.978], [11.871, 5.846, 10.977], [10.728, 10.22, 10.081], [4.156, 9.774, 1.717], [10.576, 9.658, 0.663], [8.716, 9.652, 6.56], [5.803, 6.046, 9.15], [3.51, 10.481, 9.945], [10.47, 6.903, 7.945], [0.732, 11.688, 10.529], [0.366, 10.645, 1.892], [2.67, 7.616, 4.372], [6.118, 9.124, 8.963], [6.139, 0.156, 8.846], [7.119, 7.727, 2.012], [10.947, 4.031, 5.369], [5.709, 2.836, 1.567], [7.943, 7.739, 10.852], [11.303, 2.367, 1.774], [8.585, 4.237, 10.158], [9.012, 6.46, 2.743], [5.972, 3.05, 10.106], [4.834, 9.651, 4.297], [0.425, 7.423, 2.271], [11.371, 3.148, 7.563], [4.74, 7.68, 11.46], [11.741, 10.816, 4.147], [1.579, 4.123, 11.213], [4.195, 5.266, 2.519], [10.641, 11.068, 7.798], [3.905, 4.62, 11.39], [9.036, 3.096, 1.221], [4.318, 1.489, 11.239], [7.126, 2.713, 7.1], [7.861, 1.384, 0.001], [7.018, 5.228, 6.609], [3.884, 0.551, 4.451], [5.622, 6.734, 3.661], [10.731, 7.483, 3.992], [7.634, 3.171, 3.131], [2.675, 6.647, 9.335], [9.774, 1.39, 7.746], [2.888, 3.503, 3.648]]}}, "run_times": ["melt and quenches on learned NEPs in LAMMPS, and an anneal on PET-MAD-S 1.6, 6 runs (100 atoms): 2,392 to 3,374 s each on 4 vCPUs (Intel Xeon).", "r²SCAN+rVV10 relaxation in VASP, 6 runs (100 atoms): 565 to 1,576 s each on 16 vCPUs (AMD EPYC, Intel Xeon).", "r²SCAN response to a field in VASP, with no result, 2 runs: 54 to 87 s each on 16 vCPUs (AMD EPYC, Intel Xeon).", "r²SCAN+rVV10 elastic constants in VASP, 6 runs (100 atoms): 819 to 1,291 s each on 16 vCPUs (AMD EPYC, Intel Xeon).", "HSE06 levels in VASP, 4 runs (100 atoms): 107 to 173 s each on 16 vCPUs (AMD EPYC, Intel Xeon).", "r²SCAN optical spectrum in VASP, 4 runs (100 atoms): 337 to 774 s each on 16 vCPUs (AMD EPYC).", "r²SCAN response to a field in VASP, 2 runs (100 atoms): 1,398 to 2,425 s each on 16 vCPUs (AMD EPYC).", "r²SCAN+rVV10 force constants in VASP, 2 runs (100 atoms): 644 to 675 s each on 16 vCPUs (AMD EPYC)."]}